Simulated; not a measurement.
{"formula": "Ce3Ga3Ge2O10S3", "space_group": "P-62c", "property": "relaxed structure and ground state", "method": {"name": "vdW-DF2", "program": "VASP 6.6.1", "in_general": "The crystal is relaxed with density functional theory in VASP, a plane-wave PAW code, using vdW-DF2, a nonlocal van der Waals functional, with spin. DFT starts from a learned potential's guess (PET-MAD or PET-OMat) where that lies near the starting structure, and from the starting structure too where the guess goes far. A few collinear magnetic orders are tried wherever a moment survives, and the relaxation keeps the starting symmetry unless such an order lowers it. All this is at 0 K, for perfectly ordered crystals, without zero-point energy, spin–orbit coupling or a Hubbard U. VASP gives the energies, forces and stresses, and our own optimiser moves the atoms and the cell, with the stress corrected for the finite cutoff.", "caveats": ["A partly filled f shell can have several states, which VASP didn't search, so this one may not be the lowest. We haven't tested this functional against measurements on such crystals.", "The ground state's runs didn't search the filling of the open d or f shell, so a state of lower energy, perhaps with a gap, may have been missed.", "The starting structure is from Yan et al., Dalton Transactions, 2025, doi:10.1039/d5dt01100k."]}, "notes": ["Ce's 4f electrons are in the valence. Functionals often place such levels poorly, and we haven't tested vdW-DF2 on them.", "A partly filled f shell can have several states, which VASP didn't search, so this one may not be the lowest. We haven't tested this functional against measurements on such crystals."], "caution": "Some of these results are doubtful; see the notes after them.", "structure": {"cell": {"a": 10.417, "c": 7.582}, "sites": [["Ce", "6h", 0.024, 0.3838, 0.25], ["Ga", "6g", 0.8112, 0, 0], ["Ge", "4f", "1/3", "2/3", 0.0084], ["O", "2c", "1/3", "2/3", 0.25], ["O", "6g", 0.1785, 0, 0], ["O", "12i", 0.1586, 0.5053, 0.5354], ["S", "6h", 0.019, 0.6936, 0.25]], "relaxed_in": "vdW-DF2", "starting_structure": "a measured one, from a paper's table", "before_relaxation": {"space_group": "P-62c", "cell": {"a": 10.099, "c": 7.474}, "sites": [["Ce", "6h", 0.0232, 0.3805, 0.25], ["Ga", "6g", 0.8097, 0, 0], ["Ge", "4f", "1/3", "2/3", 0.0131], ["O", "2c", "1/3", "2/3", 0.25], ["O", "6g", 0.177, 0, 0], ["O", "12i", 0.1599, 0.5038, 0.5337], ["S", "6h", 0.014, 0.6902, 0.25]]}}, "values": {"volume_Å3_per_atom": 16.96, "density_g_per_cm3": 4.81, "formation_energy_eV_per_atom": -2.29, "band_gap_eV": 0.0, "magnetic_order": "ferromagnetic", "net_spin_moment_μB_per_formula_unit": 3.0, "largest_atomic_spin_moment_μB": 0.93}, "notes_on_the_results": {"notes": ["Relaxed Ce₃Ga₃Ge₂O₁₀S₃: space group P-62c, 42 atoms in the primitive cell, 16.96 Å³ per atom, 4.81 g/cm³", "Neighbours: Ce has 7 O at 2.38 to 3.09 Å and 2 S at 3.25 and 3.29 Å [1 more S at 3.95 Å]. Ga has 2 O at 1.92 Å (114° apart) and 2 S at 2.32 Å [GaO₂S₂ tetrahedron, angles 104 to 114°]. Ge has 4 O (3 at 1.79 and 1 at 1.83 Å) [GeO₄, with angles of 101 and 117°]. O1 has 2 Ge at 1.83 Å (180° apart) and 3 Ce at 3.09 Å. O2 has 2 Ga at 1.92 Å (126° apart) and 2 Ce at 2.77 Å. O3 has 1 Ge at 1.79 Å and 2 Ce at 2.38 and 2.54 Å. S has 2 Ga at 2.32 Å (110° apart) and 2 Ce at 3.25 and 3.29 Å. The shortest Ga–Ga distance is 3.41 Å, Ce–Ge 3.60 Å, Ge–Ge 3.66 Å, Ce–Ga 3.76 Å and Ce–Ce 3.82 Å.", "Formation energy: −2.290 eV per atom, from fcc Ce (space group Fm-3m), α-Ga (space group Cmce), Ge (space group Fd-3m), O₂ molecules and orthorhombic S₈ (space group Fddd).", "Magnetism: undecided, since a doubled cell would be over our limit of 80 atoms, and so no order that alternates from cell to cell was tried. The results here are for the lowest order that was found without doubling the cell, which is ferromagnetic, with a net moment of 3.00 μB per formula unit (μ₀M = 0.098 T). There too, the lowest states are too close to rank with confidence. The moments within atomic spheres, whose radii are about 0.4 of each atom's shortest bond and so grow with it, are Ce 0.93 μB.", "This is the lowest state found from four collinear starts. On the structure relaxed from parallel spins, rougher runs with fewer k-points give the states these energies in meV per Ce, by the share of Ce–Ce pairs that are opposed: parallel, 0; none at 3.82 Å and 2/3 at 5.36 Å, +1.1; all at 3.82 Å and none at 5.36 Å, +23; no moments, +300.", "Band gap (vdW-DF2): none, or under 0.05 eV. Its Fermi level lies about 0.1 eV above a gap of about 2.2 eV, with 6 electrons between them for every 42 atoms. The density of states at the Fermi level, averaged over about 0.1 eV, is 1.26 per eV per atom. Its spin polarisation is 100%, in favour of the majority spin. It is a half-metal: the minority spin has a gap of 2.62 eV, with the Fermi level 2.38 eV above the gap's lower edge."]}, "run_times": {"this_calculation": ["The learned potential PET-MAD, first guess at the structure, which DFT may not use (42 atoms): 15 s on 4 vCPUs (AMD EPYC).", "VASP, vdW-DF2 single point, 7 runs (42 atoms): from 4.0 min (36 k-points, light settings) to 2.6 h (36 k-points, spin-polarised, light settings) on 32 vCPUs, summing to 7.0 h.", "The learned potential PET-OMat, finite-difference Hessian to precondition DFT's relaxation, 2 runs (42 atoms): 11 to 15 s each on 4 vCPUs.", "VASP, vdW-DF2 relaxation (42 atoms, 36 k-points, spin-polarised, 5 steps): 2.5 h on 32 vCPUs (AMD EPYC).", "VASP, vdW-DF2 relaxation, unfinished (42 atoms, 96 k-points, spin-polarised): 5.0 h on 32 vCPUs (Intel Xeon).", "VASP, vdW-DF2 single point with band energies (42 atoms, 96 k-points, bands at 57 k-points, spin-polarised): 82 min on 32 vCPUs (AMD EPYC).", "Together these used 506 vCPU-hours."]}}